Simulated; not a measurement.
{"formula": "V4AgGaC2", "space_group": "P-6m2", "property": "plasma frequency and Fermi velocity", "method": {"name": "r²SCAN", "program": "The DFT code and BoltzTraP2 26.3.1", "known_error": "In our tests on 28 metals, its plasma frequencies missed the measured ones by 13% in the median and were mostly too high, most of all in the magnets Fe and FeSn, at 1.7 and 2.6 times the measured."}, "notes": ["BoltzTraP2 interpolated the bands from 2816 irreducible k-points. The sums over the Fermi surface are at 300 K, without spin–orbit coupling. The plasma frequency is Drude's, unscreened. All electrons are taken to have one mean free path λ, which isn't calculated. Correlations that make electrons heavier are left out."], "structure": {"cell": {"a": 2.915, "c": 13.192}, "sites": [["V", "2g", 0, 0, 0.3405], ["V", "2h", "1/3", "2/3", 0.1761], ["Ag", "1a", 0, 0, 0], ["Ga", "1d", "1/3", "2/3", 0.5], ["C", "2i", "2/3", "1/3", 0.2565]], "relaxed_in": "r²SCAN", "starting_structure": "a calculated one from the Open Quantum Materials Database"}, "values": {"plasma_frequency_eV": 3.25, "rms_fermi_velocity_1e5_m_per_s": 3.16, "resistivity_times_mean_free_path_1e-16_ohm_m2": 15.5, "lowest_plasma_frequency_eV": 2.21, "highest_plasma_frequency_eV": 3.66, "resistivity_times_mean_free_path_along_best_axis_1e-16_ohm_m2": 12.1, "resistivity_times_mean_free_path_along_worst_axis_1e-16_ohm_m2": 36.1}, "ground_state": {"method": "r²SCAN", "program": "dft", "energy_above_hull_meV_per_atom": 76, "magnetic_order": "none"}, "notes_on_the_results": {"notes": ["The plasma frequency is 3.66 eV in the ab plane and 2.21 along c, with a root mean square of 3.25. On their own k-mesh, these sums have 0.49 states per eV and atom at the Fermi level.", "The resistivity times λ is 12.1 × 10⁻¹⁶ Ω m² in the ab plane and 36.1 along c, with a harmonic mean of 15.5."]}, "run_times": {"this_property": ["r²SCAN single point with band energies, 2 runs (8 atoms, 588 k-points): 16 s (bands at 156 k-points) and 17 s (bands at 90 k-points) on 4 vCPUs (AMD EPYC).", "r²SCAN single point with band energies, 8 runs (8 atoms, 588 k-points): from 10 s (bands at 320 k-points) to 22 s (bands at 1,408 k-points) on 16 vCPUs (AMD EPYC), summing to 2.0 min.", "BoltzTraP2, band interpolation and Boltzmann transport, 5 runs (8 atoms, 7 bands): from 3 s (156 irreducible k-points) to 73 s (2,816 irreducible k-points) on 4 vCPUs (AMD EPYC), summing to 97 s.", "Together these used 41 vCPU-minutes."]}}